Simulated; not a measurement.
{"formula": "V2O5", "space_group": "C2/m", "property": "phonon spectrum", "method": {"name": "harmonic phonons by finite displacements in r²SCAN+rVV10", "program": "The DFT code for the forces and phonopy 4.13 for the interpolation, with our own scripts for the force constants and sums", "known_error": "In our tests of r²SCAN on insulators without moments, the highest optical frequency at Γ, without any longitudinal shift, was typically 1.3% from the measured one (91 crystals) and the entropy at 298 K 1.2% (62), with nine in ten within about 6 and 4%, but one soft polar mode was 30% too low."}, "notes": ["The force constants are from frozen waves at 6 distinct wavevectors, on a superlattice that is at least 7 Å across.", "The LO–TO splitting is from Born charges and ε∞ found by perturbation theory with r²SCAN.", "The optical frequencies at Γ are without the shift of the longitudinal modes.", "The sums over the modes are given whether or not the crystal survives to each temperature, and leave out anharmonicity and thermal expansion.", "An instability between the calculated wavevectors could be missed, as could a weak one to a uniform strain.", "The Debye temperature is that of a Debye spectrum with the same mean frequency, and can lie far from the usual one, which rests on the sound waves.", "The dispersion's lines are in the reciprocal axes of the conventional cell, and run from Γ up to the wave that doubles the primitive cell. A point with * is interpolated, which is least sure for the lowest branches, and can make a real mode imaginary. At ζ = 0 the longitudinal modes have their shift for that direction. On a superlattice under 10 Å across, a low mode with * can be off by half or more, as one was in our test of HfVGe. Here the interpolation may well make the lowest modes too soft.", "Wavevectors q are in the reciprocal axes of the conventional cell.", "The remaining notes are on the crystal's structure and ground state.", "The gap in r²SCAN+rVV10 is typically 20 to 30% too narrow, by our tests."], "caution": "Some of these results are doubtful; see the notes after them.", "values": {"has_imaginary_modes": false, "highest_frequency_cm-1": 1103, "optical_frequencies_at_gamma_cm-1": [156, 183, 199, 219, 268, 289, 296, 338, 344, 356, 434, 481, 503, 535, 707, 818, 1014, 1035], "highest_longitudinal_frequency_at_gamma_cm-1": 1102, "frequencies_at_zone_boundary_cm-1": {"q = (1, 0, 0)": [66, 84, 107, 158, 204, 233, 242, 252, 284, 291, 311, 326, 409, 450, 499, 507, 640, 706, 1000, 1018, 1039], "q = (1, 0, 1/2)": [69, 99, 116, 152, 161, 233, 256, 267, 278, 284, 296, 316, 401, 450, 496, 502, 592, 702, 860, 1082, 1092], "q = (0, 0, 1/2)": [82, 92, 94, 128, 159, 188, 229, 251, 285, 285, 330, 334, 392, 413, 474, 499, 528, 703, 823, 1085, 1098], "q = (1/2, 1/2, 1/2)": [84, 94, 96, 175, 183, 206, 212, 259, 359, 362, 386, 398, 425, 430, 477, 506, 589, 778, 867, 1065, 1067], "q = (1/2, 1/2, 0)": [118, 148, 159, 179, 208, 241, 255, 259, 335, 338, 364, 404, 423, 429, 493, 517, 593, 814, 890, 1018, 1019]}, "dispersion_cm-1": {"(ζ, 0, 0)": {"ζ = 0": [0, 0, 0, 156, 183, 202, 219, 268, 289, 296, 338, 354, 400, 481, 503, 535, 601, 707, 999, 1030, 1035], "ζ = 1/4*": [23, 23, 63, 156, 180, 207, 221, 265, 289, 295, 332, 361, 396, 475, 503, 527, 611, 707, 999, 1027, 1037], "ζ = 1/2*": [44, 46, 109, 157, 179, 218, 226, 258, 288, 293, 325, 357, 395, 464, 502, 517, 626, 707, 1000, 1022, 1038], "ζ = 3/4*": [60, 69, 116, 158, 195, 231, 234, 251, 285, 292, 319, 335, 404, 454, 500, 510, 637, 706, 1000, 1019, 1039], "ζ = 1": [66, 84, 107, 158, 204, 233, 242, 252, 284, 291, 311, 326, 409, 450, 499, 507, 640, 706, 1000, 1018, 1039]}, "(0, ζ, 0)": {"ζ = 0": [0, 0, 0, 156, 183, 199, 226, 268, 296, 322, 338, 344, 356, 434, 481, 535, 707, 818, 855, 1014, 1035], "ζ = 1/4*": [64, 77, 164, 199, 200, 231, 233, 267, 318, 336, 357, 360, 386, 419, 495, 509, 651, 842, 851, 1014, 1029], "ζ = 1/2*": [122, 149, 155, 179, 209, 240, 256, 259, 334, 342, 362, 392, 415, 451, 476, 530, 594, 813, 889, 1018, 1019], "ζ = 3/4*": [110, 124, 161, 194, 215, 220, 248, 259, 321, 335, 348, 349, 402, 415, 451, 510, 588, 792, 960, 1016, 1030], "ζ = 1": [66, 84, 107, 158, 204, 233, 242, 252, 284, 291, 311, 326, 409, 450, 499, 507, 640, 706, 1000, 1018, 1039]}, "(0, 0, ζ)": {"ζ = 0": [0, 0, 0, 156, 183, 202, 219, 268, 289, 296, 338, 353, 357, 442, 481, 503, 535, 707, 839, 1035, 1102], "ζ = 1/8*": [30, 33, 40, 157, 177, 196, 220, 266, 288, 295, 333, 354, 364, 437, 480, 502, 534, 707, 836, 1042, 1103], "ζ = 1/4*": [57, 64, 74, 155, 158, 191, 223, 260, 287, 292, 328, 351, 378, 425, 478, 501, 531, 705, 830, 1057, 1103], "ζ = 3/8*": [75, 86, 93, 133, 159, 188, 227, 254, 285, 288, 327, 342, 389, 415, 475, 500, 529, 703, 825, 1075, 1101], "ζ = 1/2": [82, 92, 94, 128, 159, 188, 229, 251, 285, 285, 330, 334, 392, 413, 474, 499, 528, 703, 823, 1085, 1098]}}, "density_of_states": {"bin_width_cm-1": 100, "percent_of_modes": [7, 16, 18, 18, 14, 7, 2, 4, 4, 1, 10, 0]}, "mean_frequency_cm-1": 424, "mean_frequency_by_element_cm-1": {"V": 370, "O": 446}, "debye_temperature_of_the_mean_frequency_K": 814, "widest_gap_cm-1": 0, "zero_point_energy_meV_per_atom": 78.9, "vibrational_free_energy_meV_per_atom": {"50 K": 79, "100 K": 77, "200 K": 69, "298 K": 54, "600 K": -25, "1000 K": -184}, "vibrational_entropy_J_per_K_mol_atoms": {"50 K": 1.1, "100 K": 4.2, "200 K": 11.5, "298 K": 17.8, "600 K": 32.0, "1000 K": 43.8}, "isochoric_heat_capacity_J_per_K_mol_atoms": {"50 K": 2.4, "100 K": 7.0, "200 K": 13.9, "298 K": 17.7, "600 K": 22.3, "1000 K": 23.9}, "isochoric_specific_heat_at_298_K_J_per_g_K": 0.681, "mean_on_site_force_constant_N_per_m": {"V": 621, "O": 268}, "rms_displacement_along_one_axis_at_298_K_Å": null, "rms_displacement_along_one_axis_at_0_K_Å": null, "rms_displacement_by_axis_at_298_K_Å": null}, "measured": ["Measured on V2O5 (Pmmn): heat capacity 31 cal/(mol K) (298 K).", "Measured on V2O5 (Pmmn): heat capacity 127.7 J/(mol K) (298 K).", "Measured on V2O5 (layered V2O5 (PDF 41-1426), Pmmn): highest zone-centre phonon 996 cm⁻¹ (powder, operando Raman spectroscopy).", "Measured on V2O5 (Pmmn): highest zone-centre phonon 992 cm⁻¹ (Raman spectroscopy).", "Measured on V2O5 (Pmmn): standard entropy 18.71 J/(K·mol of atoms) (298 K).", "Measured on V2O5 (orthorhombic, Pmmn): standard entropy 131 J/(mol K) (298 K).", "Measured on V2O5 (Pmmn): standard entropy 130.5 J/(mol K) (298 K)."], "structure": {"cell": {"a": 11.509, "b": 3.539, "c": 4.241, "beta": 90.38}, "sites": [["V", "4i", 0.1483, 0, 0.1091], ["O", "2a", 0, 0, 0], ["O", "4i", 0.1467, 0, 0.4811], ["O", "4i", 0.3186, 0, -0.0012]], "relaxed_in": "r²SCAN+rVV10", "starting_structure": "a calculated one from the Open Quantum Materials Database"}, "ground_state": {"method": "r²SCAN+rVV10", "program": "dft", "energy_above_hull_meV_per_atom": 15, "magnetic_order": "none"}, "notes_on_the_results": {"notes": ["No mode is imaginary at the wavevectors that were calculated. Between them the interpolation dips to 25i cm⁻¹ in a few modes, which is probably its own error.", "The zone's boundary is listed only where a wave doubles the cell. The softest mode there has 62% of its kinetic energy on V and 38% on O, and moves the atoms mostly along b. O moves furthest.", "The spectrum has no gap wider than 6 cm⁻¹.", "The displacements are unsettled and may be far off, and the sums at 50 to 200 K are less sure than the rest, since they rest on the longest waves, which the interpolation makes too soft.", "The remaining notes are on the crystal's structure and ground state.", "The crystal lies 15 meV per atom above another structure of this formula, one from our own calculations in space group P4/n."]}, "run_times": {"this_property": ["r²SCAN+rVV10 single point, 17 runs (7 atoms, 288 k-points): 14 to 24 s each on 4 vCPUs (AMD EPYC), summing to 5.2 min.", "r²SCAN+rVV10 single point, 48 runs (14 atoms, 144 k-points): 8 to 17 s each on 16 vCPUs (AMD EPYC), summing to 9.4 min.", "r²SCAN DFPT permittivity and Born charges with their ground state (7 atoms, 200 k-points, further k-points of its own for the field's response): 11 s on 16 vCPUs (AMD EPYC).", "phonopy, phonon spectrum and thermal properties from given force constants (7 atoms): 3 s on 4 vCPUs (AMD EPYC).", "phonopy, phonon density of states from given force constants (7 atoms): 2 s on 4 vCPUs (AMD EPYC).", "phonopy, phonon dispersion from given force constants (7 atoms): 1 s on 4 vCPUs (AMD EPYC).", "Together these used 2.9 vCPU-hours."]}}